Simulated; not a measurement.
{"formula": "CaRhF5", "space_group": "C2/c", "property": "electronic permittivity and Born charges", "method": {"name": "HSE06 perturbation theory, with the ions held, on the structure from r²SCAN", "program": "dft", "known_error": "In our tests of HSE06 on 19 crystals without moments, the electronic permittivity was typically 2% from the measured one, and at worst 35% too low."}, "notes": ["The indices and the reflectance, at normal incidence, hold well below the gap and above the vibrations, and the polarisability is by Clausius and Mossotti's relation. A single permittivity is a mean over directions, and the single index and the reflectance follow from the mean electronic permittivity. The principal indices are listed lowest first, and the birefringence is their spread.", "Tensors have x along a and y in the plane of a and b, and a Born tensor is that of the atom at its site's listed position, with a row for each direction of the field. An element's sites are numbered in the structure's order.", "The remaining notes are on the crystal's structure and ground state.", "In our tests on compounds of Rh, Ir, Pd, Pt or Au with oxygen or a halogen, the gap in r²SCAN was typically 30 to 50% narrower than HSE06's, which may itself be too wide."], "caution": "Some of these results are doubtful; see the notes after them.", "values": {"electronic_permittivity": 2.41, "refractive_index": 1.55, "principal_refractive_indices": [1.536, 1.549, 1.577], "birefringence": 0.041, "reflectance_below_the_gap": 0.047, "electronic_polarisability_Å3_per_formula_unit": 7.91, "electronic_permittivity_tensor": [[2.41, 0, -0.03], [0, 2.36, 0], [-0.03, 0, 2.47]], "born_charges_e": [{"site": "Ca", "mean": 2.61, "tensor": [[2.77, 0, 0.19], [0, 2.66, 0], [0.21, 0, 2.4]]}, {"site": "Rh", "mean": 2.88, "tensor": [[2.9, -0.38, 0.05], [-0.13, 2.82, 0.17], [0.03, 0.59, 2.9]]}, {"site": "F1", "mean": -1.08, "tensor": [[-0.64, 0, 0.79], [0, -0.58, 0], [0.78, 0, -2.0]]}, {"site": "F2", "mean": -1.1, "tensor": [[-0.57, -0.12, 0.15], [-0.1, -1.91, 0.16], [0.15, 0.15, -0.82]]}, {"site": "F3", "mean": -1.11, "tensor": [[-1.95, -0.14, -0.66], [-0.09, -0.54, -0.04], [-0.66, -0.05, -0.84]]}]}, "structure": {"cell": {"a": 9.096, "b": 6.588, "c": 7.59, "beta": 114.59}, "sites": [["Ca", "4e", 0, 0.459, 0.25], ["Rh", "4a", 0, 0, 0], ["F", "4e", 0, 0.0925, 0.25], ["F", "8f", 0.0124, 0.2981, 0.9713], ["F", "8f", 0.2356, 0.0254, 0.6226]], "relaxed_in": "r²SCAN", "starting_structure": "a calculated one from the Alexandria database"}, "ground_state": {"method": "r²SCAN", "program": "dft", "energy_above_hull_meV_per_atom": 33, "magnetic_order": "none"}, "notes_on_the_results": {"notes": ["Where the gap without exact exchange is narrow or closed, as it is here, HSE06's electronic permittivity can be far off.", "The structure's stability wasn't tested in HSE06. In r²SCAN a vibration at Γ is imaginary, at 33i cm⁻¹."]}, "run_times": {"this_property": ["HSE06 single point (14 atoms, 45 k-points): 13 s on 16 vCPUs (AMD EPYC).", "HSE06 DFPT permittivity and Born charges with their ground state (14 atoms, 45 k-points, further k-points of its own for the field's response): 1.9 min on 16 vCPUs (AMD EPYC).", "Together these used 34 vCPU-minutes."]}}